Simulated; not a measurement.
{"formula": "Y2HfRh2", "space_group": "P4/mbm", "property": "optical response and colour of a metal", "method": {"name": "r²SCAN", "program": "dft", "known_error": "In our tests on 21 metals, its reflectance near 633 nm missed the measured one by 4 percentage points in the median, but by 19 to 28 in copper, TiN and AuAl₂, and in an earlier test by 38 in VN."}, "notes": ["The spectrum is that of independent particles, without local fields or spin–orbit coupling. The free electrons' damping isn't calculated, but taken as 0.1 eV. The transitions between bands are smeared by 0.1 eV, and their lifetimes, which would smooth peaks and dips, are left out.", "A reflectance is a flat surface's at normal incidence, and the colour is that of its mirror reflection in daylight. They and ε are means over polarisations. The film is free-standing and has that mean ε, and the sunlight is AM1.5G. The sphere is far smaller than the wavelength, and a value for a range is a mean over photon energy. The dip is the lowest clear local minimum from 390 to 750 nm, and its place is only rough.", "The lowest plasmon is taken as the first energy at which ε₁ rises through zero with an ε₂ under 2, or under 5 if that zero is sharp. The strongest peak of energy loss can lie far higher. Over 8 eV ε₁ often grazes zero, so the plasmon can be many eV wide, and another zero could have counted. Its energy hasn't been tested against measurement."], "values": {"unscreened_plasma_energy_of_free_electrons_eV": 3.14, "least_unscreened_plasma_energy_over_polarisations_eV": 2.78, "polarisation_of_plasmon_and_onset": "along c", "lowest_plasmon_eV": 10.36, "interband_onset_eV": null, "reflectance_percent": {"450 nm": 56, "550 nm": 52, "633 nm": 50, "650 nm": 51}, "permittivity_at_633_nm": {"ε1": 3.0, "ε2": 18}, "dip_in_reflectance": {"wavelength_nm": 620, "reflectance_percent": 50}, "interband_ε2": {"0.5 eV": 71, "0.75 eV": 51, "1 eV": 42, "1.25 eV": 36, "1.5 eV": 25, "2 eV": 18, "3 eV": 16, "5 eV": 7.4}, "colour_CIELAB": {"L*": 77, "a*": -2, "b*": -3, "C*": 4}, "sunlight_absorbed_by_an_opaque_piece_percent": 41, "daylight_through_a_10_nm_film_percent": 21, "width_of_hyperbolic_range_eV": 0.0, "absorption_of_a_small_sphere_in_water_um2_per_um3": {"400 to 700 nm": 13, "700 to 1350 nm": 5.2}, "mean_interband_ε2_from_800_to_2500_nm": 43}, "structure": {"cell": {"a": 7.049, "c": 4.346}, "sites": [["Y", "4g", 0.171, 0.671, 0], ["Hf", "2b", 0, 0, 0.5], ["Rh", "4h", 0.3599, 0.8599, 0.5]], "relaxed_in": "r²SCAN", "starting_structure": "a calculated one from the Alexandria database"}, "ground_state": {"method": "r²SCAN", "program": "dft", "energy_above_hull_meV_per_atom": 91, "magnetic_order": "none"}, "notes_on_the_results": {"notes": ["The free electrons' plasma energy is 3.14 eV (2.8 across c and 3.8 along c). The plasmon is given for light polarised along c, where the crystal conducts best. That polarisation's ε₁ first rises through zero at 2.00 eV, but with an ε₂ of 15 that is too damped to count as a plasmon. The lowest zero that is sharp, or has little loss, is the plasmon at 10.36 eV.", "Up to 8 eV, the mean ε₂ of the transitions between bands has a local peak of 23 at 2.4 eV. For light polarised along c, the ε₂ of the transitions between bands is already over 1 at 0.3 eV, the lowest energy that is looked at, so no onset is given. A clear window, in which it stays under 1 just above the plasmon, is looked for only where the plasmon lies under 5 eV.", "At 633 nm, by axis, ε is 4.7 + 20i across c and −0.49 + 15i along c.", "The absorption of a small sphere of it in water has no strong, clear peak between 0.5 and 5 eV, but rises to 72 μm² per μm³ by 5 eV. The sphere's plasmon needs ε₁ near −3.5 and a small ε₂.", "From 2.46 eV to 3.59 eV, ε₁ is negative for one polarisation and positive for another, and that is the widest of several such stretches. But to count as hyperbolic it has to be larger in size than ε₂ in both, and no such range is 0.05 eV wide. Within that stretch it comes nearest at 3.08 eV, where ε is −5.7 + 18i across c and 3.7 + 13i along c."]}, "run_times": {"this_property": ["r²SCAN single point with independent-particle optics (10 atoms, 252 k-points, 63-point k-mesh for the optics, 196 bands, k·p interpolation between the k-points): 71 s on 4 vCPUs (Intel Xeon)."]}}